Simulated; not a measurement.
{"formula": "ScFeOs", "space_group": "Imma", "property": "orbital make-up of the electronic states", "method": {"name": "r²SCAN, with Löwdin's projections of the states", "program": "our DFT code", "known_error": "In our tests on 61 crystals, our DFT code and VASP agreed within 0.05 eV on a centre and 1 point on a share nine times in ten, but another choice of orbitals often changes a share by 10 to 60% of itself, and typically moves a centre by 0.1 eV, or by 0.3 for an early metal's d and 0.7 for a metal's p."}, "notes": ["Our DFT code projects the states on free atoms' orbitals, made orthogonal by Löwdin's method, and our own script averages over energy, so counts and shares are approximate.", "A shell's centre is the mean energy of the middle 80% of its filled states, over all its element's atoms, and its marks are the means around their 10% and 90% points. Its count includes its share of the bonds, so a formally empty shell has one too.", "Energies are from the Fermi level, and states are counted down to −12 eV, or −17 for Sc 3d. A shell may have gaps between its marks, so its centre is a mean and needn't be a level. Weight in a distant band can pull a mark far out, and the centre too.", "Densities of states are of both spins, and are converged to about 5%, except beside narrow peaks and in dips. Those at the Fermi level are averaged over about 0.1 eV, so beside a steep edge they take in its tail.", "The rest of the states lies in shells that aren't named, such as most elements' outer s, or in no orbital, as between the atoms. Most metals' empty p shells aren't projected on, so their neighbours' counts and shares take in part of that weight.", "The d shell of Sc is wide enough to take in part of the neighbours' states, so its weight in the filled states and at the Fermi level can be too high.", "These states are calculated without spin–orbit coupling, which would split Os 5d.", "The remaining notes are on the crystal's structure and ground state.", "r²SCAN can give a metal moments that are too large, or that the real one lacks, and can choose the wrong order."], "values": {"filled_shells": {"Sc 3d": {"electrons_per_atom": 1.9, "centre_eV": -2.1, "lower_mark_eV": -4.6, "upper_mark_eV": -0.5}, "Fe 3d": {"electrons_per_atom": 6.7, "centre_eV": -2.82, "lower_mark_eV": -4.6, "upper_mark_eV": -0.8}, "Os 5d": {"electrons_per_atom": 7.1, "centre_eV": -3.07, "lower_mark_eV": -5.0, "upper_mark_eV": -1.1}}, "states_at_the_fermi_level_per_eV_per_atom": 0.46, "mean_states_per_eV_per_atom_in_ranges_from_the_fermi_level": {"−1.5 to 0 eV": 0.92, "−0.3 to 0 eV": 0.5, "0 to 0.3 eV": 0.51, "0 to 1.5 eV": 0.84}, "shares_at_the_fermi_level_percent": {"Fe 3d": 34, "Os 5d": 25, "Sc 3d": 24, "the rest": 17}, "states_at_the_fermi_level_per_eV_per_atom_of_its_element": {"Sc 3d": 0.33, "Fe 3d": 0.47, "Os 5d": 0.35}}, "structure": {"cell": {"a": 5.046, "b": 5.122, "c": 7.284}, "sites": [["Sc", "4e", 0, 0.25, 0.6272], ["Fe", "4c", 0.25, 0.25, 0.25], ["Os", "4a", 0, 0, 0]], "relaxed_in": "r²SCAN", "starting_structure": "a calculated one from the Alexandria database"}, "ground_state": {"method": "r²SCAN", "program": "our DFT code", "energy_above_hull_meV_per_atom": 0, "magnetic_order": "ferromagnetic"}, "notes_on_the_results": {"notes": ["Within 1.5 eV of the Fermi level the density of states, per eV and atom and averaged over about 0.1 eV, is highest (1.38) at −0.85 eV. Within 1.5 eV of the Fermi level it is lowest (0.46) at −0.05 eV."]}, "run_times": {"this_property": ["Our DFT code, r²SCAN single point with density of states (6 atoms, 10×10×10 k-mesh, 18×18×18 k-mesh for the density of states, spin-polarised): 67 s on 16 vCPUs (Intel Xeon)."]}}